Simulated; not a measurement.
{"formula": "RbLi2MoBr8", "space_group": "P-1", "property": "relaxed structure and formation energy", "method": {"name": "r²SCAN+U+rVV10 (U = 2.7 eV on Mo)", "program": "dft", "known_error": "On oxides and halides with a U in our tests, it missed measured formation enthalpies by 0.03 eV per atom and volumes by 2% on average. Its competing phases and elements may have used any of our builds. Put on one zero, their energies agreed within 0.13 meV per atom in nine of ten, but about one magnetic run in fifty ended in another state."}, "notes": ["A learned potential took the relaxation's first steps, and DFT finished it. No distortion of lower symmetry was looked for, except any that an order of spins or orbitals brings, so the crystal may be unstable against one.", "The hull is built from a list of measured and predicted phases of these elements, in the same method. Most of those were relaxed by a learned potential and then loosely by DFT, which in a few left the potential's cell as it was.", "The energies of the metals with a U, and of O₂, F₂ and Cl₂, each have a shift that is fitted to measured formation enthalpies.", "A label such as Br1 counts that element's sites, in the structure's order.", "The formation energy is relative to bcc Rb, bcc Li, Mo's fitted energy and solid Br₂.", "Our list of phases has no other structure of this formula, so none was compared.", "r²SCAN+U+rVV10 can choose the wrong magnetic order, or give one to a crystal that really has none."], "caution": "Some of these results are doubtful; see the notes after them.", "values": {"formation_energy_eV_per_atom": -1.094, "energy_above_hull_meV_per_atom": 138, "band_gap_eV": 0.0, "states_at_fermi_level_per_eV_per_atom": 0.26, "unenhanced_sommerfeld_coefficient_mJ_per_K2_per_mol_of_atoms": 0.62, "density_g_per_cm3": 3.99, "volume_Å3_per_atom": 28.92, "magnetic_order": "ferromagnetic", "kind_of_order_is_decided_in_this_method": true, "net_moment_μB_per_formula_unit": 1.0, "dimensions_of_bonding": 3, "is_polar": false, "nearest_neighbours_Å": {"Li–Br": 2.48, "Mo–Br": 2.48, "Rb–Br": 3.44}, "neighbours": {"Rb": "8 Br at 3.44 to 3.63 Å [RbBr₈ cube]", "Li": "4 Br at 2.48 to 2.59 Å [LiBr₄, with angles of 97 to 121°]", "Mo": "6 Br (2 at 2.48, 2 at 2.56 and 2 at 2.57 Å) [MoBr₆ octahedron]", "Br1 and Br2": "1 Li at 2.52 to 2.59 Å, 1 Mo at 2.56 to 2.57 Å and 1 Rb at 3.44 to 3.45 Å", "Br3": "1 Mo at 2.48 Å", "Br4": "2 Li at 2.48 and 2.49 Å (83° apart) and 2 Rb at 3.62 and 3.63 Å"}, "shortest_distances_of_other_pairs_Å": {"Li–Li": 3.28, "Rb–Li": 3.89}, "lowest_mixture_of_other_formulas": [{"formula": "LiBr", "space_group": "Fm-3m", "share_of_atoms": 0.333, "formation_energy_eV_per_atom": -1.736, "structure_is_from": "the Materials Project"}, {"formula": "MoBr3", "space_group": "R-3", "share_of_atoms": 0.333, "formation_energy_eV_per_atom": -0.895, "structure_is_by_analogy": true}, {"formula": "RbBr3", "space_group": "Pnma", "share_of_atoms": 0.333, "formation_energy_eV_per_atom": -1.063, "structure_is_by_analogy": true}], "energy_above_that_mixture_meV_per_atom": 138}, "structure": {"cell": {"a": 6.241, "b": 6.809, "c": 9.152, "alpha": 84.24, "beta": 77.2, "gamma": 66.21}, "sites": [["Rb", "1a", 0, 0, 0], ["Li", "2i", 0.4439, 0.4874, 0.1834], ["Mo", "1b", 0, 0, 0.5], ["Br", "2i", 0.0341, 0.7064, 0.3292], ["Br", "2i", 0.2043, 0.7018, 0.6777], ["Br", "2i", 0.3946, 0.9922, 0.3634], ["Br", "2i", 0.3718, 0.2969, 0.9944]], "relaxed_in": "r²SCAN+U+rVV10 (U = 2.7 eV on Mo)", "before_relaxation": {"source": "a calculated one from the Alexandria database", "space_group": "P-1", "cell": {"a": 6.467, "b": 7.322, "c": 9.353, "alpha": 85.05, "beta": 77.64, "gamma": 64.95}, "sites": [["Rb", "1a", 0, 0, 0], ["Li", "2i", 0.4365, 0.5032, 0.1756], ["Mo", "1b", 0, 0, 0.5], ["Br", "2i", 0.0289, 0.7251, 0.332], ["Br", "2i", 0.2208, 0.7203, 0.6658], ["Br", "2i", 0.3659, 0.9948, 0.3588], ["Br", "2i", 0.3908, 0.2981, 0.9971]]}}, "notes_on_the_results": {"notes": ["The states at the Fermi level are averaged over about 0.1 eV. Its bands overlap so little that this average may be what gives it most of them, so they and the Sommerfeld coefficient are only rough.", "Through its 4 Br, Li shares an edge with 1 Li, and corners with 2 Mo. Through its 6 Br, Mo shares corners with 4 Li. That count leaves out Rb.", "Occupations of the d shells' natural orbitals, out of 1 for each spin, with U = 2.7 eV on Mo: Mo, majority 0.99, 0.87, 0.50, 0.47, 0.44 and minority 0.41, 0.40, 0.19, 0.16, 0.14.", "The electrons with a U may settle in several states, and this is the lowest that a search found in this cell.", "It has no gap, as the valence and conduction bands overlap, by at least 0.08 eV.", "The crystal comes out as a metal with its U, which suits insulators: a U favours moments, and an order of charges or orbitals that would open a gap can be missed."]}, "run_times": {"relaxation_and_ground_state": ["The learned potential PET-MAD, first guess at the structure, which DFT may not use (12 atoms): 14 s on 4 vCPUs (Intel Xeon).", "r²SCAN+U+rVV10 single point, 31 runs: from 10 s (12 atoms, 32 k-points, spin-polarised) to 3.0 min (24 atoms, 160 k-points, spin-polarised) on 16 vCPUs, summing to 16 min.", "r²SCAN+U+rVV10 single point, 4 runs (12 atoms, 18 k-points, spin-polarised, light settings): 15 to 19 s each on 4 vCPUs (Intel Xeon), summing to 69 s.", "r²SCAN+U+rVV10 search for the lowest filling of the orbitals, 2 runs (12 atoms, 12 k-points, spin-polarised, light settings): 53 s to 3.0 min each on 4 vCPUs (Intel Xeon).", "r²SCAN+U+rVV10 relaxation (12 atoms, 120 k-points, spin-polarised, 10 steps): 2.1 min on 16 vCPUs (Intel Xeon).", "r²SCAN+U+rVV10 single point with band energies, 5 runs (12 atoms, 320 k-points, spin-polarised): from 44 s (bands at 37 k-points) to 2.2 min (bands at 358 k-points) on 16 vCPUs (Intel Xeon), summing to 6.4 min.", "Together these used 6.9 vCPU-hours."]}}